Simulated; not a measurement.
{"formula": "Co3Mn3S8", "space_group": "R-3m", "property": "magnetic moments under pressure", "method": {"name": "r²SCAN, from cells of slightly less and more volume with the shape and atoms relaxed, at 0 K", "program": "dft", "known_error": "In our tests of r²SCAN on three strongly magnetic metals, the net moment's fall with pressure was within 12% of the measured one in two of them, but three times too small in YFe₂, and in 29 crystals whose d ln m/d ln V was 1 or more, another meta-GGA found no magnetic order in half, and typically differed by a factor of two in the rest."}, "notes": ["The remaining notes are on the crystal's structure and ground state.", "Without a U, r²SCAN can turn an insulating sulfide or selenide with moments into a metal, as r²SCAN did GaV₄S₈ in our tests, though most such metals had no gap in HSE06 either.", "r²SCAN can give a metal moments that are too large, or that the real one lacks, and can choose the wrong order."], "caution": "The crystal's structure or ground state is in some doubt; see the notes after the results.", "structure": {"cell": {"a": 6.891, "c": 17.009}, "sites": [["Co", "9d", 0.5, 0, 0.5], ["Mn", "3a", 0, 0, 0], ["Mn", "6c", 0, 0, 0.3745], ["S", "6c", 0, 0, 0.2345], ["S", "18h", 0.152, 0.848, 0.0931]], "relaxed_in": "r²SCAN", "starting_structure": "a calculated one from the Alexandria database"}, "values": {"log_moment_slope_with_log_volume": 0.46, "hydrostatic_bulk_modulus_GPa": 91.1}, "ground_state": {"method": "r²SCAN", "program": "dft", "energy_above_hull_meV_per_atom": 46, "magnetic_order": "ferrimagnetic", "kind_of_order_is_decided_in_this_method": false}, "notes_on_the_results": {"notes": ["With 2% less and more volume (steps of 0.02 in ln V), and the shape and atoms relaxed, in the same magnetic order, the pressure changes by +1.89 and −1.75 GPa, which is a bulk modulus of 91.1 GPa. Each 1% of volume changes a by 0.32% and c by 0.36%.", "The integral of the spin density's size, which is 0.97 μB per atom, changes by −0.94% when squeezed and by +0.92% when stretched, so d ln m/d ln V is 0.46. The net moment changes by −0.019 and +0.026 μB per formula unit.", "The remaining notes are on the crystal's structure and ground state.", "The magnetic order is undecided, since most of the net moment is that of Mn spins, alone or in chains or layers, on which the other spins' couplings largely cancel, and no order was obtained that differs only in that these alternate.", "The Mn ions lie on a symmetry axis and, by a rough count from the net moment, may have their d level partly filled, and no run started from a Jahn–Teller distortion that alternates from ion to ion. So r²SCAN could have missed a gap that needs such a distortion, or an order of the orbitals or charges.", "In its magnetic order, a distortion shifts atoms by up to 0.02 Å, which is averaged out in the structure that is given."]}, "run_times": {"this_property": ["r²SCAN relaxation in a fixed cell, 5 runs (14 atoms, 7×7×7 k-mesh, spin-polarised): from 42 s (2 steps) to 97 s (4 steps) on 16 vCPUs (Intel Xeon), summing to 5.2 min."]}}